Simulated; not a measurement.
{"formula": "MnRh2S4", "space_group": "Fd-3m", "property": "magnetic ground state among collinear orders", "method": {"name": "r²SCAN", "program": "dft", "known_error": "On insulators without a U in our tests, it told rightly whether a magnet has a net moment or is an antiferromagnet in 124 of 135, missed measured ordered moments by 0.4 μB on average, and gave an order to 9 of 22 that really have none. Its competing phases and elements may have used one too. Put on one zero, their energies agreed within 0.13 meV per atom in nine of ten, but about one magnetic run in fifty ended in another state."}, "notes": ["The moments are spins alone, and a site's is that within a sphere whose radius is about 0.4 of its atom's shortest bond."], "caution": "Some of these results are doubtful; see the notes after them.", "values": {"magnetic_order": "antiferromagnetic", "kind_of_order_is_decided_in_this_method": true, "net_moment_μB_per_formula_unit": 0.0, "site_moments_μB": {"Mn": [4.04, -4.04], "S": [0.03, -0.03]}, "list_of_orders": [{"order": "the ground state's order (spins opposed in all of the Mn–Mn pairs at 4.35 Å)", "energy_meV_per_magnetic_atom": -62}, {"order": "spins opposed in half of the Mn–Mn pairs at 4.35 Å", "energy_meV_per_magnetic_atom": -30}, {"order": "spins opposed in 1/4 of the Mn–Mn pairs at 4.35 Å", "energy_meV_per_magnetic_atom": -27}, {"order": "spins opposed in 3/4 of the Mn–Mn pairs at 4.35 Å", "energy_meV_per_magnetic_atom": -22}, {"order": "parallel spins", "energy_meV_per_magnetic_atom": 0}]}, "structure": {"origin_choice": 2, "cell": {"a": 10.012}, "sites": [["Mn", "8a", 0.125, 0.125, 0.125], ["Rh", "16d", 0.5, 0.5, 0.5], ["S", "32e", 0.2631, 0.2631, 0.2631]], "relaxed_in": "r²SCAN", "starting_structure": "a calculated one from the Alexandria database"}, "ground_state": {"method": "r²SCAN", "program": "dft", "energy_above_hull_meV_per_atom": 0}, "notes_on_the_results": {"notes": ["By their coarse meshes of k-points, the list's energies can be several meV off.", "Spins are opposed in all of the Mn–Mn pairs at 4.34 Å. The spins form alternating (100) layers, 2.5 Å apart.", "This is the lowest state found from five collinear starts. The list's distances and energies, per Mn, are from rougher runs with fewer k-points, on the structure relaxed from parallel spins. With the two compared states relaxed and with the full k-points, this state lies 66 meV per Mn below parallel spins.", "Without a U, the gap in r²SCAN of a compound with moments on an open d shell can be several times too narrow."]}}